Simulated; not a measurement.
{"formula": "Sr2Cu3ZnGa4", "space_group": "P-4m2", "property": "Bader charges", "method": {"name": "r²SCAN, with Bader's analysis of the density", "program": "our DFT code", "known_error": "In our tests on over 100 crystals, our DFT code's and VASP's mean charges of an element differed by 0.01 e in the median, and by about 0.3 e at most, in perchlorates, where our DFT code's match a calculation with all the electrons."}, "notes": ["Sites are numbered by element in the order of the structure's list, and are given only where an element's atoms differ by 0.05 e or more.", "A Bader charge is not an oxidation state: in a salt it's usually smaller, and in an alloy it also counts how the atoms share the space.", "Our own script averages the atoms' charges, and gives any maximum of the density on a bond between two like atoms of a non-metal or metalloid to those atoms.", "Electrons between the atoms, as in an electride, count as an atom's unless the density has a maximum there."], "structure": {"cell": {"a": 4.284, "c": 10.371}, "sites": [["Sr", "2g", 0, 0.5, 0.2502], ["Cu", "1a", 0, 0, 0], ["Cu", "2g", 0, 0.5, 0.6258], ["Zn", "1b", 0.5, 0.5, 0], ["Ga", "1c", 0.5, 0.5, 0.5], ["Ga", "1d", 0, 0, 0.5], ["Ga", "2g", 0, 0.5, 0.8703]], "relaxed_in": "r²SCAN", "starting_structure": "a calculated one from the Alexandria database"}, "values": {"mean_charges_e": {"Sr": 1.37, "Cu": -0.52, "Zn": -0.19, "Ga": -0.25}, "charges_of_unlike_sites_e": {"Cu1": -0.39, "Cu2": -0.58, "Ga1": -0.12, "Ga2": -0.12, "Ga3": -0.37}, "mean_basin_volumes_Å3": {"Sr": 18.4, "Cu": 18.4, "Zn": 17.9, "Ga": 20.1}}, "ground_state": {"method": "r²SCAN", "program": "our DFT code", "energy_above_hull_meV_per_atom": 58, "magnetic_order": "none"}, "repeats": [{"of": "Bader's analysis", "report": ["The program critic2 divided VASP's r²SCAN density of our DFT code's structure among the atoms by Bader's method.", "Bader charges, in e, as each element's mean: Sr +1.36, Cu −0.52, Zn −0.19 and Ga −0.24.", "Where an element's atoms differ, their charges by site are: Cu1 −0.40, Cu2 −0.58, Ga1 −0.12, Ga2 −0.12 and Ga3 −0.37."]}], "run_times": {"this_property": ["Our DFT code, r²SCAN single point with Bader charges (10 atoms, 486 k-points): 56 s on 4 vCPUs (AMD EPYC)."]}}